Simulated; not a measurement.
{"formula": "Ag5SeF2", "space_group": "Cm", "property": "Bader charges", "method": {"name": "r²SCAN, with Bader's analysis of the density", "program": "our DFT code", "known_error": "In our tests on over 100 crystals, our DFT code's and VASP's mean charges of an element differed by 0.01 e in the median, and by about 0.3 e at most, in perchlorates, where our DFT code's match a calculation with all the electrons."}, "notes": ["Sites are numbered by element in the order of the structure's list, and are given only where an element's atoms differ by 0.05 e or more.", "A Bader charge is not an oxidation state: in a salt it's usually smaller, and in an alloy it also counts how the atoms share the space.", "Our own script averages the atoms' charges, and gives any maximum of the density on a bond between two like atoms of a non-metal or metalloid to those atoms.", "Electrons between the atoms, as in an electride, count as an atom's unless the density has a maximum there."], "values": {"mean_charges_e": {"Ag": 0.39, "Se": -0.45, "F": -0.75}, "charges_of_unlike_sites_e": {"Ag1": 0.42, "Ag2": 0.36, "Ag3": 0.49, "Ag4": 0.34}, "mean_basin_volumes_Å3": {"Ag": 17.5, "Se": 23.0, "F": 12.4}}, "structure": {"cell": {"a": 6.294, "b": 8.029, "c": 5.631, "beta": 107.8}, "sites": [["Ag", "2a", 0, 0, 0], ["Ag", "2a", 0.1612, 0, 0.5173], ["Ag", "2a", 0.5663, 0, 0.9755], ["Ag", "4b", 0.342, 0.2614, 0.3013], ["Se", "2a", 0.6203, 0, 0.4962], ["F", "4b", 0.2429, 0.1757, 0.8642]], "relaxed_in": "r²SCAN", "starting_structure": "a calculated one from the Alexandria database"}, "ground_state": {"method": "r²SCAN", "program": "our DFT code", "energy_above_hull_meV_per_atom": 76, "magnetic_order": "none"}, "notes_on_the_results": {"notes": ["The remaining notes are on the crystal's structure and ground state.", "The crystal's relaxation began in space group P1 with 8 atoms in the primitive cell, and ended within 0.03 Å of the higher symmetry of space group Cm."]}, "run_times": {"this_property": ["Our DFT code, r²SCAN single point with Bader charges (8 atoms, 700 k-points): 28 s on 16 vCPUs (AMD EPYC)."]}}